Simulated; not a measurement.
{"formula": "BiTeI", "space_group": "P3m1", "property": "the optical frequencies, with the atoms that move in each", "method": {"name": "lattice dynamics at Γ, starting from the crystal as relaxed in HSE06", "program": "our DFT code", "run_in": "HSE06", "as_run": ["Our DFT code calculated the vibrations at Γ by perturbation theory in HSE06, for the relaxed crystal."], "in_general": "The harmonic frequencies at the zone centre of the primitive cell are calculated in the ground state's own method and magnetic order, for a metal or an insulator. They leave out the longitudinal shift, anharmonicity and the rest of the zone, so they can't show that a crystal is stable. Against 15 or more crystals' measurements, r²SCAN's and HSE06's highest frequency was typically 2 or 3% off, more if soft. Our DFT code gives the force constants, or VASP the forces on displaced atoms, from which our own scripts take them. The scripts impose the crystal's symmetry and the acoustic sum rule, and find the modes.", "caveats": ["It is sometimes given in P3, a subgroup of this structure's P3m1."]}, "notes": ["Our DFT code calculated the vibrations at Γ by perturbation theory in HSE06, for the relaxed crystal."], "structure": {"cell": {"a": 4.384, "c": 7.425}, "sites": [["Bi", "1a", 0, 0, 0], ["Te", "1b", "1/3", "2/3", 0.2256], ["I", "1c", "2/3", "1/3", 0.721]], "relaxed_in": "HSE06", "starting_structure": "a calculated one from the Materials Project"}, "values": {"lowest_optical_vibration_at_Γ_in_cm⁻¹": 58, "highest_vibration_at_Γ_without_the_longitudinal_shift_in_cm⁻¹": 153}, "notes_on_the_results": {"notes": ["Optical vibrations at Γ in cm⁻¹, each with the element that has the largest share of its kinetic energy: 58 (×2, 65% I), 99 (69% I), 109 (×2, 72% Te), 153 (49% Te). In a polar crystal these are the transverse frequencies.", "Each element's frequency in cm⁻¹, if one of its atoms moved in every primitive cell, all in step, with the other atoms held, as a root mean square over sites and directions: Bi 80, Te 101 and I 68. The root mean square of all the frequencies at Γ, with the three acoustic ones as zero, is 84 cm⁻¹."]}, "run_times": {"this_calculation": ["Our DFT code, HSE06 DFPT Γ-point phonons with their ground state (3 atoms, 144 k-points): 2.1 min on 32 vCPUs (AMD EPYC)."]}}